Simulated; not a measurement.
{"formula": "Ca2ZnRhO6", "space_group": "P2_1/c", "property": "electric field gradients and quadrupole couplings", "method": {"name": "r²SCAN", "program": "dft", "known_error": "In our tests on 74 crystals, none a known magnet or with a U, 83 quadrupole couplings lay typically 10% from the measured ones, but small ones can be far off, and in four salts with nearly degenerate d orbitals Fe's Mössbauer splittings were mostly 1.6 to 3 times too large."}, "notes": ["The gradients are for atoms at rest. Vzz is the tensor's principal value of largest size. A coupling is the size of eQVzz/h, for the isotope's tabulated quadrupole moment Q (Stone, IAEA, INDC(NDS)-0833, 2021). A site's number counts its element's sites in the structure's order.", "The remaining notes are on the crystal's structure and ground state.", "r²SCAN can choose the wrong magnetic order, or give one to a crystal that really has none."], "caution": "Some of these results are doubtful; see the notes after them.", "values": {"sites": {"Ca": {"Vzz_1e21_V_per_m2": -2.1, "asymmetry": 0.25, "isotope": "43Ca", "quadrupole_coupling_size_MHz": 2.07, "highest_NQR_line_MHz": 0.442}, "Zn": {"Vzz_1e21_V_per_m2": -1.65, "asymmetry": 0.33, "Vzz_axis": "towards a neighbouring O", "isotope": "67Zn", "quadrupole_coupling_size_MHz": 4.86, "highest_NQR_line_MHz": 1.43}, "Rh": {"Vzz_1e21_V_per_m2": 0.36, "asymmetry": 0.97}, "O1": {"Vzz_1e21_V_per_m2": 8.99, "asymmetry": 0.12, "isotope": "17O", "quadrupole_coupling_size_MHz": 5.57, "highest_NQR_line_MHz": 1.67}, "O2": {"Vzz_1e21_V_per_m2": 9.24, "asymmetry": 0.1, "isotope": "17O", "quadrupole_coupling_size_MHz": 5.72, "highest_NQR_line_MHz": 1.71}, "O3": {"Vzz_1e21_V_per_m2": 9.57, "asymmetry": 0.12, "isotope": "17O", "quadrupole_coupling_size_MHz": 5.92, "highest_NQR_line_MHz": 1.77}}}, "structure": {"cell": {"a": 5.368, "b": 5.578, "c": 9.321, "beta": 125.13}, "sites": [["Ca", "4e", 0.2342, 0.0614, 0.7487], ["Zn", "2a", 0, 0, 0], ["Rh", "2d", 0.5, 0, 0.5], ["O", "4e", 0.1618, 0.1919, 0.4534], ["O", "4e", 0.2613, 0.7124, 0.4489], ["O", "4e", 0.3515, 0.0286, 0.2568]], "relaxed_in": "r²SCAN", "starting_structure": "a calculated one from the Alexandria database"}, "ground_state": {"method": "r²SCAN", "program": "dft", "energy_above_hull_meV_per_atom": 44, "magnetic_order": "antiferromagnetic"}, "notes_on_the_results": {"notes": ["The gradients are those of the magnetic state, whose order, uneven filling of the orbitals or slight distortion can give a site a gradient or an asymmetry that the structure's symmetry forbids. Where it makes a site's atoms differ, the largest is given. Vzz runs from −0.20 to +0.36 at Rh. An NQR line leaves out the hyperfine field of that order, which would split it.", "Where the asymmetry is near 1, Vzz's sign and axis say little.", "The remaining notes are on the crystal's structure and ground state.", "Without a U, the gap in r²SCAN of a compound with moments on an open d shell can be several times too narrow.", "The ground state leaves out spin–orbit coupling, which is strong on Rh, and can change or remove the moments, and with them the order and any gap."]}, "run_times": {"this_property": ["r²SCAN single point with electric field gradients (40 atoms, 96 k-points, spin-polarised): 66 s on 16 vCPUs (AMD EPYC)."]}}